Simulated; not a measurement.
{"formula": "Y5AlS4", "space_group": "I4/m", "property": "relaxed structure and formation energy", "method": {"name": "r²SCAN", "program": "dft", "known_error": "On compounds other than oxides and halides in our tests, it missed measured formation enthalpies by 0.06 eV per atom and volumes by 1.6% on average. Its competing phases and elements may have used any of our builds. Put on one zero, their energies agreed within 0.13 meV per atom in nine of ten, but about one magnetic run in fifty ended in another state."}, "notes": ["A learned potential took the relaxation's first steps, and DFT finished it. No distortion of lower symmetry was looked for, except any that an order of spins or orbitals brings, so the crystal may be unstable against one.", "The hull is built from a list of measured and predicted phases of these elements, in the same method. Most of those were relaxed by a learned potential and then loosely by DFT, which in a few left the potential's cell as it was.", "In our tests the cohesive energies of 22 transition metals missed by 0.4 eV per atom on average, and a compound carries its elements' errors in proportion.", "The states at the Fermi level are averaged over about 0.1 eV.", "A label such as Y1 counts that element's sites, in the structure's order.", "The formation energy is relative to hcp Y (ferromagnetic in r²SCAN, unlike the real metal; the moments lower that metal by about 40 meV per Y atom), fcc Al and orthorhombic S₈.", "Our list of phases has no other structure of this formula, so none was compared."], "structure": {"cell": {"a": 8.93, "c": 5.628}, "sites": [["Y", "2a", 0, 0, 0], ["Y", "8h", 0.1968, 0.399, 0], ["Al", "2b", 0, 0, 0.5], ["S", "8h", 0.1003, 0.697, 0]], "relaxed_in": "r²SCAN", "before_relaxation": {"source": "a calculated one from the Alexandria database", "space_group": "I4/m", "cell": {"a": 8.941, "c": 5.634}, "sites": [["Y", "2a", 0, 0, 0], ["Y", "8h", 0.1954, 0.3989, 0], ["Al", "2b", 0, 0, 0.5], ["S", "8h", 0.1008, 0.6977, 0]]}}, "values": {"formation_energy_eV_per_atom": -1.879, "energy_above_hull_meV_per_atom": 34, "cohesive_energy_eV_per_atom": 5.48, "band_gap_eV": 0.0, "states_at_fermi_level_per_eV_per_atom": 0.3, "unenhanced_sommerfeld_coefficient_mJ_per_K2_per_mol_of_atoms": 0.7, "density_g_per_cm3": 4.44, "volume_Å3_per_atom": 22.44, "magnetic_order": "none", "dimensions_of_bonding": 3, "is_polar": false, "nearest_neighbours_Å": {"Y–S": 2.79, "Y–Al": 2.81}, "neighbours": {"Y1": "2 Al at 2.81 Å and 4 S at 2.85 Å", "Y2": "5 S at 2.79 to 2.83 Å and 1 Al at 2.85 Å", "Al": "6 Y (2 at 2.81 and 4 at 2.85 Å) [octahedron]", "S": "6 Y at 2.79 to 2.85 Å"}, "shortest_distances_of_other_pairs_Å": {"Y–Y": 3.95}, "lowest_mixture_of_other_formulas": [{"formula": "YS", "space_group": "Fm-3m", "share_of_atoms": 0.533, "formation_energy_eV_per_atom": -2.264, "structure_is_from": "the Materials Project"}, {"formula": "Y6AlS4", "space_group": "Cmcm", "share_of_atoms": 0.367, "formation_energy_eV_per_atom": -1.766, "structure_is_from": "Alexandria"}, {"formula": "YAl2", "space_group": "Fd-3m", "share_of_atoms": 0.1, "formation_energy_eV_per_atom": -0.581, "structure_is_from": "the Materials Project"}], "energy_above_that_mixture_meV_per_atom": 34}, "notes_on_the_results": {"notes": ["Through its 4 S, Y1 shares edges with 4 Y, and corners with 12 Y (Y–S–Y 90 to 180°). Through its 5 S, Y2 shares edges with 8 Y, and corners with 9 Y (Y–S–Y 90 to 180°). That count leaves out Al.", "The relaxed crystal is itself among the listed phases, one from Alexandria.", "No lower state came from starting with parallel spins.", "Its electrons could fill whole bands, but these overlap the next by at least 1.75 eV."]}, "run_times": {"relaxation_and_ground_state": ["The learned potential PET-MAD, first guess at the structure, which DFT may not use (10 atoms): 8 s on 4 vCPUs (AMD EPYC).", "r²SCAN single point, 5 runs (10 atoms): from 5 s (45 k-points, spin-polarised) to 11 s (384 k-points) on 4 vCPUs, summing to 39 s.", "r²SCAN relaxation (10 atoms, 160 k-points, 5 steps): 11 s on 4 vCPUs (Intel Xeon Platinum 8488C).", "r²SCAN single point with band energies (10 atoms, 256 k-points, bands at 191 k-points): 36 s on 4 vCPUs (Intel Xeon Platinum 8488C).", "Together these used 6.3 vCPU-minutes."]}}